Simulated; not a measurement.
{"formula": "RbLi2PbF5", "space_group": "P4/mmm", "property": "spin–orbit splittings at the band edges", "method": {"name": "r²SCAN with spin–orbit coupling", "program": "dft", "known_error": "In our tests on 11 semiconductors with no atom heavier than tellurium, r²SCAN's split-off energies were typically 5% under the measured ones (in Carrier and Wei, arXiv:cond-mat/0403409), while its gaps are usually too narrow, and its spin splittings have had only one test against measurement (Sakano et al., arXiv:1205.3005)."}, "notes": ["The bands, and so the gap, were made self-consistent with spin–orbit coupling, with no atom moved.", "The crystal has an inversion, which with time reversal keeps every level twofold, so no band's spins are split.", "The remaining notes are on the crystal's structure and ground state.", "Without spin–orbit coupling, the gap in r²SCAN of a halide of Tl or Pb is typically about 10% too narrow.", "With spin–orbit coupling a gap in r²SCAN is usually too narrow, so it needn't be nearer the real one than the gap without."], "values": {"r²SCAN_gap_without_the_coupling_eV": 5.03, "r²SCAN_gap_with_the_coupling_eV": 4.71, "valence_top_at": "X", "conduction_bottom_at": "R", "valence_spin_splitting_meV": 0, "valence_spin_splitting_coefficient_α_eV_Å": 0, "conduction_spin_splitting_meV": 0, "conduction_spin_splitting_coefficient_α_eV_Å": 0}, "structure": {"cell": {"a": 4.003, "c": 7.788}, "sites": [["Rb", "1a", 0, 0, 0], ["Li", "2h", 0.5, 0.5, 0.2338], ["Pb", "1b", 0, 0, 0.5], ["F", "1c", 0.5, 0.5, 0], ["F", "4i", 0, 0.5, 0.3001]], "relaxed_in": "r²SCAN", "starting_structure": "a calculated one from the Alexandria database"}, "ground_state": {"method": "r²SCAN", "program": "dft", "energy_above_hull_meV_per_atom": 18, "magnetic_order": "none"}, "notes_on_the_results": {"notes": ["Without the coupling, neither edge is a threefold level that lies clear of the other bands, so no split-off energy is given."]}, "run_times": {"this_property": ["r²SCAN+SOC single point with band energies (9 atoms, 64 k-points, with a search for the band edges over many further k-points): 6 s on 16 vCPUs (AMD EPYC)."]}}